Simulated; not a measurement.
{"formula": "AgZnMn4Se8", "space_group": "F-43m", "property": "orbital make-up of the electronic states", "method": {"name": "r²SCAN, with Löwdin's projections of the states", "program": "our DFT code", "known_error": "In our tests on 61 crystals, our DFT code and VASP agreed within 0.05 eV on a centre and 1 point on a share nine times in ten, but another choice of orbitals often changes a share by 10 to 60% of itself, and typically moves a centre by 0.1 eV, or by 0.3 for an early metal's d and 0.7 for a metal's p."}, "notes": ["Our DFT code projects the states on free atoms' orbitals, made orthogonal by Löwdin's method, and our own script averages over energy, so counts and shares are approximate.", "A shell's centre is the mean energy of the middle 80% of its filled states, over all its element's atoms, and its marks are the means around their 10% and 90% points. Its count includes its share of the bonds, so a formally empty shell has one too.", "In our tests against measurement (in arXiv:1505.05245 and arXiv:2007.11150), r²SCAN put the d states of Zn and Cd 1.6 to 3.2 eV too high.", "Energies are from the Fermi level, and states are counted down to −12 eV, or −17 for Zn 3d and Se 4p. A shell may have gaps between its marks, so its centre is a mean and needn't be a level. Weight in a distant band can pull a mark far out, and the centre too.", "Densities of states are of both spins, and are converged to about 5%, except beside narrow peaks and in dips. Those at the Fermi level are averaged over about 0.1 eV, so beside a steep edge they take in its tail.", "The rest of the states lies in shells that aren't named, such as most elements' outer s, or in no orbital, as between the atoms. Most metals' empty p shells aren't projected on, so their neighbours' counts and shares take in part of that weight.", "These states are calculated without spin–orbit coupling, which would split Se 4p.", "The remaining notes are on the crystal's structure and ground state.", "Without a U, r²SCAN can turn an insulating sulfide or selenide with moments into a metal, as r²SCAN did GaV₄S₈ in our tests, though most such metals had no gap in HSE06 either.", "r²SCAN can give a metal moments that are too large, or that the real one lacks, and can choose the wrong order."], "caution": "The crystal's structure or ground state is in some doubt; see the notes after the results.", "structure": {"cell": {"a": 10.707}, "sites": [["Ag", "4a", 0, 0, 0], ["Zn", "4c", 0.25, 0.25, 0.25], ["Mn", "16e", 0.6258, 0.6258, 0.6258], ["Se", "16e", 0.3833, 0.3833, 0.3833], ["Se", "16e", 0.8628, 0.8628, 0.8628]], "relaxed_in": "r²SCAN", "starting_structure": "a calculated one, made by putting other elements into a structure from the Materials Project or the Crystallography Open Database and relaxing it with the learned potential PET-OMat"}, "values": {"filled_shells": {"Ag 4d": {"electrons_per_atom": 9.7, "centre_eV": -4.28, "lower_mark_eV": -5.4, "upper_mark_eV": -2.3}, "Zn 3d": {"electrons_per_atom": 10.0, "centre_eV": -7.2, "lower_mark_eV": -7.3, "upper_mark_eV": -6.9}, "Mn 3d": {"electrons_per_atom": 5.3, "centre_eV": -3.59, "lower_mark_eV": -4.8, "upper_mark_eV": -1.9}, "Se 4p": {"electrons_per_atom": 4.8, "centre_eV": -3.24, "lower_mark_eV": -5.5, "upper_mark_eV": -1.1}}, "states_at_the_fermi_level_per_eV_per_atom": 0.31, "mean_states_per_eV_per_atom_in_ranges_from_the_fermi_level": {"−1.5 to 0 eV": 0.36, "−0.3 to 0 eV": 0.35, "0 to 0.3 eV": 0.39, "0 to 1.5 eV": 0.37}, "shares_at_the_fermi_level_percent": {"Se 4p": 67, "Mn 3d": 25, "Ag 4d": 2, "the rest": 5}, "states_at_the_fermi_level_per_eV_per_atom_of_its_element": {"Ag 4d": 0.1, "Zn 3d": 0.007, "Mn 3d": 0.27, "Se 4p": 0.36}}, "ground_state": {"method": "r²SCAN", "program": "our DFT code", "energy_above_hull_meV_per_atom": 16, "magnetic_order": "ferromagnetic"}, "notes_on_the_results": {"notes": ["Within 1.5 eV of the Fermi level the density of states, per eV and atom and averaged over about 0.1 eV, is highest (0.51) at the upper end of that range. Within 1.5 eV of the Fermi level it is lowest (0.14) at +1.00 eV.", "The remaining notes are on the crystal's structure and ground state.", "The Mn ions lie on a symmetry axis and, by a rough count from the net moment, may have their d level partly filled, and no run started from a Jahn–Teller distortion that alternates from ion to ion. So r²SCAN could have missed a gap that needs such a distortion, or an order of the orbitals or charges."]}, "run_times": {"this_property": ["Our DFT code, r²SCAN single point with density of states (14 atoms, 6×6×6 k-mesh, 11×11×11 k-mesh for the density of states, spin-polarised): 73 s on 16 vCPUs (AMD EPYC)."]}}